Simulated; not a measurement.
{"material": "amorphous SiO₂/largely crystalline HfO₂ with an oxide layer of 75% Ca and 25% La", "family": "dipole layers between amorphous silica and largely crystalline hafnia", "design": {"dopant": "La", "codopant": "Ca", "share": 75}, "added_cations_1e14_per_cm2": {"Ca": 5.44, "La": 1.81}, "method": "Learned potentials made this structure. NEP89 quenched the two films, and PET-MAD relaxed them, and then, with every mass set to 25 u, melted the middle of the stack at 5000 K, held it at 3200 K for 4.5 ps, cooled it to 1400 K in 9 ps and then to 100 K, and relaxed it. r²SCAN at 500 eV (PAW, Γ point, dipole correction) then relaxed it for up to 12 steps, towards 0.12 eV/Å. Atoms tagged 0 stayed where the potentials put them, and those tagged 2 moved as one body. The undoped stacks' and crystalline oxides' values were calculated beforehand in the DFT code, with the same PAW files. A threshold shift is the vacuum step of a blank, which is the same stack with a layer of HfO₂, less this stack's.", "check_against_measurements": "This method missed its check: for six elements, differences between mean shifts were 0.32 V off, where 0.25 was allowed and predicting no change gives 0.44. That supports a large change's direction, and not its size. The other quantities are unchecked. No measured shift was compared for Ca.", "limits": "There is no silicon channel, gate metal or fixed charge, and the layer was put at the interface by hand. The potentials have no explicit long-range electrostatics. PET-MAD's energies favour large dipoles more than r²SCAN's do, so it probably exaggerates differences between layers. The slab's free faces can set its gap. The melt's height is fixed by an assumed volume for each oxide, which the added thickness mostly repeats.", "note": "This is one small glass. Its step scatters from glass to glass by 0.6 to 1.2 V, depending on the layer, so only the mean of many is a prediction. A state's shares are as the DFT code divides it among the atoms, and another division would give other shares.", "zero_of_the_shifts": "The blank only adds HfO₂ to HfO₂, which should shift nothing, yet its vacuum step lies 0.26 ± 0.05 V from that of the stack with no layer, for an unknown cause. So the zero of these shifts is unsure by about that much, and those from the blank were mostly more negative than the measured ones.", "threshold_shift_of_all_cells_V": {"mean": -0.811, "standard_error": 0.077, "cells": 128, "mean_from_the_stack_with_no_layer": -0.547}, "r2SCAN": {"vacuum_step_hafnia_less_silica_eV": 0.335, "slab_gap_eV": 3.52, "highest_filled_state_shares": {"O": 0.95, "Si": 0.0, "Hf": 0.05, "Ca": 0.0, "La": 0.0}, "lowest_empty_state_shares": {"O": 0.49, "Si": 0.14, "Hf": 0.0, "Ca": 0.04, "La": 0.32}, "threshold_shift_V": -1.342, "largest_force_left_eV_per_angstrom": 0.08, "dopants": {"Ca": {"effective_coordination_number": 4.67, "oxygen_bond_angstrom": 2.349, "share_of_its_oxygens_on_Si": 0.55, "share_of_its_oxygens_on_Hf": 0.64}, "La": {"effective_coordination_number": 4.53, "oxygen_bond_angstrom": 2.375, "share_of_its_oxygens_on_Si": 0.5, "share_of_its_oxygens_on_Hf": 0.5}}, "Si_O_Si_bridges": 41, "oxygens_on_one_Si": 14, "O_O_bonds": 0}, "structure_from_the_learned_potentials": {"cell_angstrom": [10.5, 10.5, 29.0], "elements": "O Si O Si O O O O O O Si O Si O O O O Si O Si O O O Si O O Si O O O O Si Si Si O O Si O Si O O O O O O O Si Si Si O Si O Si Si O Si O O O O Si O Si Si O O O O O O Si O O Hf O O Hf Hf Hf Hf O Hf O O Hf O Hf Hf Hf Hf O Hf O O O Hf O O Hf Hf O O O O O O O O O O O Hf Hf O O O O O Hf O Hf Hf O Hf Hf O O O Hf O O O O O O O Hf O O O O O O O Ca O O Ca O O O O Ca Ca O Ca O La Ca O La", "tags": "01110011101001001010010001100110000011100011000111010000011110111111101121121222211212222111122112211222212212121121222121121112222112111112121111111111111111111", "positions_angstrom": [[3.092, 1.121, 7.654], [9.517, 9.724, 10.464], [5.421, 5.831, 9.731], [6.869, 8.851, 11.242], [2.183, 6.984, 5.863], [3.866, 6.94, 7.903], [1.486, 2.292, 9.612], [9.718, 8.555, 9.328], [2.201, 3.907, 11.636], [9.058, 6.115, 8.572], [2.013, 9.608, 11.051], [5.565, 9.463, 7.496], [1.804, 0.98, 8.619], [7.773, 2.624, 10.75], [3.583, 2.873, 5.84], [0.832, 9.074, 6.501], [6.028, 10.036, 11.927], [8.568, 6.41, 7.062], [2.39, 10.396, 9.651], [7.041, 9.083, 8.057], [3.903, 4.361, 8.137], [0.422, 9.796, 11.259], [1.005, 6.893, 8.174], [4.42, 4.039, 6.623], [9.868, 6.897, 6.172], [4.484, 2.657, 12.03], [6.042, 5.813, 11.231], [9.535, 0.22, 5.493], [8.294, 2.97, 8.122], [0.84, 1.747, 12.084], [6.22, 7.406, 11.744], [8.001, 0.454, 6.026], [0.483, 0.132, 6.228], [3.167, 1.306, 6.049], [6.786, 10.088, 5.288], [8.024, 4.979, 6.439], [1.871, 6.645, 11.088], [8.307, 3.391, 13.115], [9.078, 7.089, 16.292], [7.524, 7.674, 7.303], [7.779, 2.079, 5.847], [0.487, 0.898, 7.675], [6.822, 8.84, 9.624], [7.525, 5.149, 11.292], [7.997, 10.326, 7.555], [5.934, 3.531, 6.829], [3.774, 6.914, 6.259], [7.892, 1.824, 9.328], [1.0, 2.966, 11.051], [3.113, 10.007, 12.128], [7.532, 3.424, 6.771], [2.097, 6.607, 12.664], [3.947, 5.738, 9.01], [5.308, 9.598, 5.898], [4.627, 8.132, 5.547], [0.841, 7.464, 6.65], [4.285, 0.281, 5.481], [6.408, 1.243, 9.177], [8.117, 0.193, 17.838], [9.73, 0.553, 13.81], [0.498, 1.51, 13.665], [4.343, 5.45, 5.795], [10.252, 7.0, 9.227], [3.674, 3.985, 12.449], [9.022, 0.645, 9.827], [0.297, 6.48, 10.654], [10.074, 3.823, 11.072], [2.796, 5.738, 10.101], [0.293, 3.018, 14.393], [1.712, 0.873, 5.416], [8.478, 3.814, 11.597], [1.774, 0.995, 14.523], [3.832, 3.097, 21.705], [5.904, 8.245, 16.608], [4.528, 8.303, 15.148], [9.033, 8.344, 23.66], [1.544, 8.263, 18.086], [10.33, 3.092, 23.288], [2.418, 8.345, 22.187], [5.082, 3.093, 23.29], [6.553, 10.093, 21.898], [6.641, 1.474, 17.158], [5.339, 2.126, 18.652], [9.082, 6.592, 21.702], [8.936, 10.228, 19.569], [9.032, 1.346, 23.66], [10.329, 6.592, 23.288], [10.331, 10.092, 23.289], [7.666, 1.343, 22.184], [1.461, 4.965, 18.378], [5.311, 7.817, 18.504], [3.892, 3.004, 19.545], [8.125, 3.198, 17.823], [9.082, 10.092, 21.703], [3.784, 8.346, 23.663], [6.784, 4.855, 17.898], [2.411, 9.968, 17.458], [3.783, 4.85, 23.664], [2.417, 4.846, 22.188], [4.012, 6.744, 19.49], [7.91, 8.222, 15.98], [0.974, 4.843, 23.71], [3.783, 1.346, 23.662], [9.033, 4.844, 23.661], [1.304, 6.595, 21.899], [10.284, 1.455, 19.654], [9.083, 3.093, 21.702], [6.226, 8.342, 23.708], [2.27, 3.002, 18.189], [6.555, 3.092, 21.899], [3.193, 4.285, 13.951], [5.081, 10.092, 23.289], [1.712, 2.596, 15.948], [6.008, 6.141, 16.516], [6.225, 1.343, 23.711], [10.299, 4.454, 19.336], [1.304, 3.093, 21.901], [1.304, 10.095, 21.9], [7.668, 4.843, 22.184], [7.779, 1.358, 20.145], [2.416, 1.344, 22.188], [9.142, 6.464, 19.612], [10.446, 7.983, 16.605], [7.666, 8.344, 22.185], [1.428, 0.878, 18.63], [2.81, 6.532, 17.799], [7.642, 1.456, 15.394], [3.832, 10.094, 21.704], [5.08, 6.592, 23.288], [6.553, 6.592, 21.898], [3.833, 6.596, 21.704], [4.994, 4.864, 18.859], [0.282, 9.625, 18.938], [0.975, 8.343, 23.712], [0.444, 1.463, 16.954], [2.718, 1.399, 20.086], [8.984, 2.964, 19.603], [0.456, 6.756, 18.958], [7.774, 4.89, 19.952], [0.975, 1.342, 23.712], [2.702, 4.898, 20.009], [6.225, 4.842, 23.71], [5.634, 10.301, 16.681], [2.602, 8.145, 19.902], [3.651, 0.038, 15.619], [4.82, 5.249, 12.181], [8.458, 6.281, 17.679], [8.538, 3.584, 15.328], [8.438, 9.166, 11.575], [8.27, 8.292, 19.952], [9.365, 5.901, 15.233], [2.366, 8.107, 10.594], [7.686, 1.136, 13.205], [9.372, 10.316, 15.986], [3.64, 2.332, 15.99], [0.873, 5.298, 14.182], [6.197, 3.579, 16.425], [4.232, 4.675, 15.977], [4.04, 7.997, 13.023], [1.528, 4.63, 16.318], [4.667, 0.973, 10.589]]}, "structure_after_r2SCAN": {"cell_angstrom": [10.5, 10.5, 29.0], "elements": "O Si O Si O O O O O O Si O Si O O O O Si O Si O O O Si O O Si O O O O Si Si Si O O Si O Si O O O O O O O Si Si Si O Si O Si Si O Si O O O O Si O Si Si O O O O O O Si O O Hf O O Hf Hf Hf Hf O Hf O O Hf O Hf Hf Hf Hf O Hf O O O Hf O O Hf Hf O O O O O O O O O O O Hf Hf O O O O O Hf O Hf Hf O Hf Hf O O O Hf O O O O O O O Hf O O O O O O O Ca O O Ca O O O O Ca Ca O Ca O La Ca O La", "tags": "01110011101001001010010001100110000011100011000111010000011110111111101121121222211212222111122112211222212212121121222121121112222112111112121111111111111111111", "positions_angstrom": [[3.092, 1.121, 7.654], [9.557, 9.703, 10.456], [5.436, 5.826, 9.708], [6.922, 8.829, 11.243], [2.183, 6.984, 5.863], [3.866, 6.94, 7.903], [1.529, 2.324, 9.565], [9.733, 8.545, 9.306], [2.273, 3.902, 11.641], [9.058, 6.115, 8.572], [2.046, 9.56, 11.014], [5.565, 9.463, 7.496], [1.804, 0.98, 8.619], [7.843, 2.608, 10.743], [3.583, 2.873, 5.84], [0.832, 9.074, 6.501], [6.095, 10.003, 11.952], [8.568, 6.41, 7.062], [2.396, 10.403, 9.644], [7.041, 9.083, 8.057], [3.903, 4.361, 8.137], [0.46, 9.751, 11.246], [1.005, 6.893, 8.174], [4.42, 4.039, 6.623], [9.868, 6.897, 6.172], [4.559, 2.66, 12.017], [6.098, 5.79, 11.194], [9.535, 0.22, 5.493], [8.294, 2.97, 8.122], [0.992, 1.696, 12.004], [6.285, 7.376, 11.711], [8.001, 0.454, 6.026], [0.483, 0.132, 6.228], [3.167, 1.306, 6.049], [6.786, 10.088, 5.288], [8.024, 4.979, 6.439], [1.88, 6.639, 11.059], [8.406, 3.361, 13.097], [9.35, 6.998, 16.218], [7.524, 7.674, 7.303], [7.779, 2.079, 5.847], [0.487, 0.898, 7.675], [6.84, 8.846, 9.623], [7.576, 5.119, 11.26], [7.997, 10.326, 7.555], [5.934, 3.531, 6.829], [3.774, 6.914, 6.259], [7.918, 1.809, 9.333], [1.08, 2.965, 11.029], [3.188, 9.893, 12.067], [7.532, 3.424, 6.771], [2.167, 6.621, 12.621], [3.947, 5.738, 9.01], [5.308, 9.598, 5.898], [4.627, 8.132, 5.547], [0.841, 7.464, 6.65], [4.285, 0.281, 5.481], [6.434, 1.232, 9.189], [8.438, 0.07, 17.757], [9.932, 0.487, 13.733], [0.697, 1.446, 13.598], [4.343, 5.45, 5.795], [10.258, 6.99, 9.231], [3.749, 3.981, 12.443], [9.051, 0.62, 9.819], [0.296, 6.463, 10.656], [10.147, 3.797, 11.056], [2.789, 5.707, 10.082], [0.501, 2.945, 14.323], [1.712, 0.873, 5.416], [8.552, 3.796, 11.586], [2.001, 0.928, 14.405], [4.19, 2.994, 21.622], [6.186, 8.134, 16.522], [4.773, 8.184, 15.089], [9.391, 8.24, 23.576], [1.864, 8.152, 18.003], [10.688, 2.989, 23.204], [2.776, 8.241, 22.103], [5.44, 2.989, 23.206], [6.911, 9.989, 21.814], [6.949, 1.344, 17.118], [5.652, 2.046, 18.576], [9.44, 6.488, 21.618], [9.269, 10.119, 19.492], [9.391, 1.242, 23.576], [10.688, 6.488, 23.204], [10.689, 9.988, 23.205], [8.025, 1.239, 22.1], [1.759, 4.863, 18.318], [5.631, 7.689, 18.413], [4.2, 2.906, 19.473], [8.453, 3.105, 17.734], [9.44, 9.988, 21.619], [4.142, 8.242, 23.579], [7.101, 4.758, 17.827], [2.72, 9.859, 17.354], [4.141, 4.746, 23.58], [2.775, 4.742, 22.104], [4.329, 6.631, 19.418], [8.19, 8.134, 15.903], [1.332, 4.74, 23.626], [4.141, 1.242, 23.579], [9.391, 4.741, 23.577], [1.663, 6.491, 21.815], [10.609, 1.362, 19.544], [9.442, 2.99, 21.618], [6.584, 8.238, 23.624], [2.631, 2.924, 18.069], [6.913, 2.989, 21.815], [3.31, 4.284, 13.951], [5.439, 9.988, 23.205], [1.989, 2.527, 15.847], [6.323, 6.032, 16.409], [6.584, 1.239, 23.627], [10.608, 4.362, 19.274], [1.662, 2.99, 21.817], [1.662, 9.991, 21.816], [8.026, 4.739, 22.101], [8.11, 1.254, 20.051], [2.775, 1.241, 22.104], [9.464, 6.357, 19.539], [10.734, 7.865, 16.507], [8.025, 8.24, 22.101], [1.749, 0.771, 18.536], [3.126, 6.407, 17.711], [7.913, 1.372, 15.351], [4.19, 9.991, 21.62], [5.439, 6.489, 23.204], [6.912, 6.489, 21.814], [4.191, 6.492, 21.62], [5.294, 4.768, 18.739], [0.612, 9.524, 18.845], [1.333, 8.24, 23.628], [0.766, 1.362, 16.863], [3.039, 1.304, 19.986], [9.297, 2.858, 19.526], [0.769, 6.662, 18.873], [8.089, 4.783, 19.863], [1.333, 1.239, 23.628], [3.031, 4.794, 19.93], [6.584, 4.738, 23.626], [5.93, 10.193, 16.581], [2.934, 8.04, 19.794], [3.933, -0.044, 15.542], [4.871, 5.25, 12.146], [8.756, 6.2, 17.606], [8.789, 3.517, 15.303], [8.49, 9.126, 11.565], [8.61, 8.186, 19.871], [9.585, 5.811, 15.153], [2.338, 8.076, 10.475], [7.866, 1.085, 13.205], [9.677, 10.209, 15.913], [3.917, 2.232, 15.843], [1.073, 5.259, 14.183], [6.489, 3.48, 16.371], [4.52, 4.587, 15.977], [4.15, 7.882, 13.02], [1.728, 4.536, 16.274], [4.701, 0.93, 10.653]]}, "run_times": ["melt and quench of 2 cells with the learned potential PET-MAD, 64 runs (161 atoms): 1,942 to 5,912 s each on 4 vCPUs (AMD EPYC, Intel Xeon).", "r²SCAN relaxation, 128 runs (161 atoms): 113 to 760 s each on 16 vCPUs (AMD EPYC, Intel Xeon).", "HSE06 single point, 4 runs (161 atoms): 579 to 783 s each on 16 vCPUs (AMD EPYC, Intel Xeon)."]}